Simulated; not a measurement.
{"formula": "Cu2SnTe3", "space_group": "Imm2", "property": "phonon-limited electrical resistivity", "method": {"name": "An attempt at harmonic phonons and their coupling to the electrons by linear response in r²SCAN, without spin–orbit coupling, and then at the Boltzmann equation, whose result our own script scales to the converged plasma energy", "program": "dft"}, "notes": ["The second relaxation and the linear response have no dispersion forces.", "The remaining notes are on the crystal's structure and ground state.", "r²SCAN+rVV10 puts Cu's and Ag's filled d levels too high, so such a compound's gap is typically 0.6 to 1.1 eV too narrow, and can close."], "caution": "Some of these results are doubtful; see the notes after them.", "structure": {"cell": {"a": 4.338, "b": 12.914, "c": 6.046}, "sites": [["Cu", "4d", 0, 0.3299, 0], ["Sn", "2a", 0, 0, 0.0269], ["Te", "2b", 0, 0.5, 0.2203], ["Te", "4d", 0, 0.1801, 0.2777]], "relaxed_in": "r²SCAN+rVV10", "starting_structure": "a calculated one from the Materials Project"}, "values": {"resistivity_300K_microohm_cm": null}, "ground_state": {"method": "r²SCAN+rVV10", "program": "dft", "energy_above_hull_meV_per_atom": 18, "magnetic_order": "none"}, "notes_on_the_results": {"notes": ["No value is given. It is a semimetal or a poor metal, with a plasma energy of 0.9 eV in r²SCAN, whose few carriers depend too much on the functional and the mesh.", "The run's numbers follow all the same. They may be far off.", "The DFT code relaxed the crystal again in r²SCAN, where its volume is 1.7% larger. Linear response gave its harmonic phonons and their coupling to the electrons, on a mesh that stands for a supercell 13 Å wide. The electrons' smearing of 0.4 eV, with which the phonons were calculated, can hide a weak charge-density wave. For the sums over the Fermi surface, the phonons and their coupling were interpolated onto a much denser mesh.", "By the Boltzmann equation, phonons give a perfect crystal 79.2 μΩ cm at 300 K, as the inverse of its mean conductivity. It is 56.1 along a, 116 along b and 87.4 along c.", "Carriers, in r²SCAN: a plasma energy of 0.86 eV, 0.07 states per eV per atom at the Fermi level, and a root mean square speed of 0.34 × 10⁶ m/s. The plasma energy is a root mean square over directions. It is 1.04 along a, 0.684 along b and 0.812 along c.", "Scattering: λ = 0.05, and λ_tr = 0.05 with each collision counted by how much it turns the current. Half of λ_tr comes from phonons under 6.3 meV. The lifetime, by Drude's formula, is 84.2 fs.", "In μΩ cm, the resistivity is 1207 λ_tr over the square of the plasma energy in eV, times 0.98 for how fully 300 K excites the phonons, and times 0.94 for the rest: the current favours the states that scatter least, and the bands change within kT of the Fermi level. With only the temperature and the phonons' excitation changed, as in Ziman's formula, it rises by 0.346% per K at 300 K, and falls to 16 μΩ cm at 77 K, where that formula errs high. Half of the resistivity at 77 K comes from phonons under 5.6 meV.", "The mean free path, weighted by the current, is 35.7 nm. A square wire 8 nm wide along a, the best of three directions at right angles, would have 206 μΩ cm, if its walls scatter every electron diffusely. Wires in other directions may differ: in our two tests on cubic metals, they gave up to 7% more in NiAl, and about twice as much in ReO₃.", "By Drude's formula, the resistivity is scaled from the plasma energy on the Fermi surface's mesh to the converged one. The mean free path isn't scaled, and its change with the mesh isn't given. With an eighth of the points on the mesh for the Fermi surface, the resistivity comes out 7% higher, and changes by up to 19% along single directions, and the wire's differs by 3%. That is usually mostly the coarser mesh's own error, and no error bar. The full mesh's density of states is within 3% of the converged one. The phonons' own mesh wasn't refined. The phonons were calculated directly at none of the wavevectors that would double the primitive cell, so an instability there could be missed. The usual correction of the interpolated phonons, from the Fermi surface's mesh, couldn't be had, so they are interpolated plainly, which can put λ a fifth or more off."], "on_the_method": {"known_error": "In our tests it gave 0.35 to 1.6 times the measured resistivities of 37 compounds, and typically 0.85 times. Those runs had passed the checks that this one failed."}}, "run_times": {"this_property": ["r²SCAN single point, 2 runs (6 atoms): 9 s (72 k-points) and 26 s (540 k-points) on 4 vCPUs (AMD EPYC).", "r²SCAN relaxation (6 atoms, 240 k-points, 7 steps): 40 s on 4 vCPUs (AMD EPYC).", "r²SCAN DFPT electron–phonon coupling with its ground state, Boltzmann resistivity and Eliashberg equations (6 atoms, 243 k-points, 9-point q-mesh, 4,608-point fine k- and q-mesh): 49 min on 60 vCPUs (Intel Xeon).", "Together these used 49 vCPU-hours."]}}